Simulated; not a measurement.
{"material": "amorphous In₁₁Se₅₀Te₃₉", "family": "infrared chalcogenide glasses", "design": {"base": "Se", "second": "In", "second_percent": 11, "third": "Te", "third_percent": 39, "fourth": null, "fourth_percent": 0}, "nominal_atomic_percent": {"In": 11.0, "Se": 50.0, "Te": 39.0}, "method": "One cell of this glass, which learned potentials quenched from the melt and DFT then relaxed. One cell's values scatter about the glass's. The melts were cooled under a load, which was chosen to bring six trial glasses near their measured densities. So fast a quench leaves more disorder than a real glass has, and the composition may really crystallise or unmix. VASP then calculated the cells in r²SCAN+rVV10 at one k-point, without spin. A cell counts as relaxed if no force is over 0.15 eV/Å. A learned potential proposes how the ions follow a strain or a field, and directions in which it slides are pinned. That can leave one cell's modulus a fifth too high. The moduli are Voigt's averages, an upper bound. Neighbours are counted within 0.4 Å of the sum of their covalent radii but not across four-membered rings, and their means are over the atoms. The mean bond length averages each kind of bond's median. The formation energy is from the elements' crystals and molecules, whose runs had their own cutoff and k-meshes, with no correction. The electrons' responses are plain r²SCAN's. The spectrum is of independent electrons on a finer mesh, with the empty bands raised by HSE06's shift. Tauc's line is fitted where α is 100,000 to 400,000 per cm. The index is at 1550 nm, from that spectrum alone. The index leaves out the defects' absorption, below the Tauc gap or under 0.25 eV in r²SCAN. A nearly gapless cell's index can be a fifth from the others'.", "check_against_measurements": {"summary": "Against measurements on chalcogenide films and glasses, this method's mean error, and its root-mean-square error in a change, were: density 3% low and 4% (32 cases, and 1 with no value); Young's modulus 14% low and 20% (32 cases); index 7% high and 11% (18 cases); dielectric constant κ 4% high and 24% (8 cases, and 2 with no value); Tauc gap 22% low and 29% (27 cases). Over amorphous materials of all sorts, they were 1% high and 2% for 50 bond lengths, and 1% high and 13% for 53 coordination numbers. Between like materials the Tauc gap did no better than predicting no change. There were too few cases to judge dielectric constant κ. No formation energy or thermal conductivity was compared.", "properties": {"density": {"bar": "met", "least_change_taken_as_resolved": "10%"}, "Young's modulus": {"bar": "missed, with an error in a change of 20%, against a bar of 13% and 44% for predicting no change", "least_change_taken_as_resolved": "22%"}, "refractive index": {"bar": "missed, with an error in a change of 11%, against a bar of 3.5% and 22% for predicting no change", "least_change_taken_as_resolved": "13%"}, "mean bond length": {"bar": "missed, with an error in a change of 2.7% among films, against a bar of 2% and 22% for predicting no change", "least_change_taken_as_resolved": "4%"}, "mean coordination number": {"bar": "missed, with an error in a change of 13% (15% among films), against a bar of 10% and 69% for predicting no change", "least_change_taken_as_resolved": "17%"}}, "failed": {"Tauc gap, between like materials": "an error in a change of 29%, against a bar of 9% and 24% for predicting no change"}}, "atoms_in_the_cell": {"In": 10, "Se": 49, "Te": 38}, "density_g_per_cm3": 5.307, "youngs_modulus_gpa": 19.987, "mean_coordination": 2.577, "mean_bond_length_angstrom": 2.656, "formation_energy_ev_per_atom": -0.08, "bulk_modulus_gpa": 16.996, "shear_modulus_gpa": 7.664, "failures": [], "structure_from_the_learned_potential": {"cubic_cell_side_angstrom": 14.539, "positions_angstrom": {"In": [[14.354, 6.572, 3.739], [0.553, 13.666, 13.994], [11.277, 13.041, 5.269], [14.408, 0.594, 7.129], [13.62, 11.421, 7.699], [4.501, 8.068, 1.286], [11.0, 8.501, 4.18], [10.548, 11.453, 1.883], [2.995, 4.397, 0.887], [3.163, 12.684, 7.071]], "Se": [[10.075, 5.089, 9.554], [13.933, 12.99, 5.544], [11.523, 13.186, 0.184], [4.314, 12.755, 9.483], [6.59, 14.39, 12.621], [0.828, 5.828, 0.739], [9.018, 12.459, 3.777], [1.647, 10.725, 7.778], [11.688, 0.097, 3.042], [5.853, 14.265, 1.729], [9.014, 9.64, 0.764], [2.181, 1.906, 1.073], [9.9, 3.255, 2.333], [7.844, 9.146, 6.082], [8.591, 5.36, 11.326], [11.224, 10.686, 6.678], [10.389, 8.948, 9.674], [3.925, 5.983, 2.868], [4.558, 4.566, 13.337], [0.98, 2.183, 9.157], [1.131, 7.201, 11.935], [13.886, 0.981, 12.604], [5.521, 9.867, 2.821], [7.642, 1.825, 11.899], [6.278, 0.954, 6.46], [13.173, 13.744, 9.148], [13.251, 9.983, 9.986], [4.975, 12.068, 5.342], [12.582, 2.101, 6.099], [10.925, 3.424, 12.901], [2.743, 6.532, 6.432], [12.474, 10.386, 3.234], [6.304, 7.016, 14.191], [3.036, 9.477, 14.218], [8.451, 8.835, 3.835], [6.565, 7.259, 6.683], [3.117, 13.413, 13.303], [14.19, 8.249, 5.873], [14.494, 11.122, 13.352], [4.406, 0.615, 9.941], [1.433, 8.301, 2.551], [4.211, 4.983, 7.362], [9.302, 12.794, 11.544], [11.962, 6.581, 2.483], [2.536, 0.651, 6.631], [4.824, 3.589, 5.571], [0.82, 4.301, 4.433], [10.006, 14.123, 7.383], [11.182, 7.477, 6.547]], "Te": [[2.586, 13.064, 3.008], [0.893, 13.805, 10.353], [10.047, 11.755, 8.827], [6.202, 5.102, 3.817], [6.669, 1.496, 8.971], [7.946, 3.288, 0.758], [13.535, 3.559, 9.916], [9.966, 9.116, 12.13], [5.897, 2.313, 2.66], [4.278, 8.584, 5.828], [1.843, 6.628, 9.581], [14.528, 5.017, 13.006], [9.786, 2.68, 8.551], [10.163, 1.059, 11.848], [13.558, 2.551, 3.801], [6.767, 10.882, 0.841], [1.598, 9.586, 4.812], [8.076, 14.49, 0.48], [12.807, 2.563, 14.374], [6.275, 5.926, 10.386], [6.531, 10.082, 11.829], [9.153, 3.695, 6.008], [11.556, 5.06, 5.863], [9.199, 0.634, 3.228], [7.953, 6.14, 1.356], [11.624, 12.0, 12.439], [4.083, 8.713, 12.076], [6.522, 8.47, 9.419], [12.544, 8.368, 0.625], [2.793, 1.065, 3.99], [14.533, 13.16, 2.109], [6.827, 11.991, 9.133], [7.125, 13.024, 6.431], [3.267, 2.859, 11.882], [11.863, 7.075, 12.81], [0.899, 10.907, 10.96], [14.013, 5.832, 8.4], [4.129, 1.089, 13.951]]}}, "structure_relaxed_by_dft": {"cubic_cell_side_angstrom": 14.561, "positions_angstrom": {"In": [[14.331, 6.609, 4.0], [0.747, 13.537, 14.115], [11.398, 12.823, 5.088], [14.39, 0.477, 6.889], [13.681, 11.363, 7.692], [4.462, 8.109, 1.266], [10.882, 8.462, 4.27], [10.43, 11.393, 1.811], [2.913, 4.401, 0.878], [3.285, 12.816, 7.21]], "Se": [[10.086, 5.091, 9.63], [14.067, 12.797, 5.45], [11.776, 12.943, 0.143], [4.414, 12.931, 9.648], [7.294, 14.543, 12.351], [0.436, 5.294, 0.96], [8.955, 12.43, 3.777], [1.758, 10.771, 7.862], [11.739, 14.533, 2.947], [5.979, 14.544, 1.363], [8.691, 9.813, 0.631], [2.412, 1.781, 0.984], [10.087, 3.194, 2.263], [7.788, 9.194, 6.031], [8.544, 5.45, 11.384], [11.196, 10.663, 6.788], [10.532, 9.259, 9.836], [3.742, 6.025, 2.859], [4.237, 4.721, 13.217], [0.93, 2.113, 9.134], [0.681, 7.055, 12.218], [14.13, 0.804, 12.664], [5.339, 9.947, 2.859], [7.41, 2.223, 11.9], [6.35, 1.136, 6.515], [13.258, 13.775, 9.001], [13.332, 9.958, 10.016], [5.127, 12.211, 5.479], [12.573, 2.048, 5.954], [10.699, 2.506, 13.081], [2.704, 6.621, 6.652], [12.322, 10.4, 3.309], [6.315, 7.055, 14.254], [2.965, 9.437, 14.14], [8.358, 8.866, 3.755], [6.624, 7.273, 6.744], [3.215, 13.444, 13.201], [14.203, 8.389, 6.01], [0.034, 11.015, 13.201], [4.321, 0.727, 10.091], [1.249, 8.299, 2.59], [4.23, 5.05, 7.441], [9.515, 13.59, 11.618], [11.925, 6.408, 2.841], [2.504, 0.712, 6.564], [4.655, 3.627, 5.624], [0.853, 4.292, 4.485], [10.366, 14.178, 7.253], [11.171, 7.506, 6.676]], "Te": [[2.795, 12.945, 3.075], [0.977, 13.956, 10.216], [10.083, 11.924, 8.742], [6.0, 5.166, 3.902], [6.591, 1.768, 9.195], [8.064, 3.453, 0.814], [13.388, 3.382, 9.891], [9.98, 9.856, 12.227], [5.959, 2.431, 2.543], [4.321, 8.501, 5.789], [1.697, 6.323, 10.057], [14.208, 4.763, 13.164], [9.464, 2.916, 8.392], [10.816, 1.099, 11.008], [13.639, 2.619, 3.703], [6.513, 11.146, 0.918], [1.64, 9.569, 4.8], [8.359, 0.063, 0.497], [12.889, 2.132, 14.489], [6.342, 6.044, 10.321], [6.72, 10.098, 11.876], [9.085, 3.908, 5.82], [11.61, 5.098, 6.023], [9.276, 0.537, 3.258], [7.925, 6.259, 1.517], [12.218, 11.796, 12.397], [4.237, 8.722, 12.091], [6.631, 8.623, 9.36], [12.292, 7.943, 0.737], [3.003, 0.977, 3.96], [0.199, 12.915, 2.163], [6.978, 12.145, 9.203], [7.205, 13.299, 6.529], [2.665, 3.354, 11.685], [11.645, 6.051, 13.489], [1.144, 10.97, 10.708], [13.966, 5.713, 8.531], [3.856, 1.323, 13.451]]}}, "run_times": ["melt and quench on a learned NEP in LAMMPS, and an anneal on PET-MAD-S 1.6, 6 runs (97 to 103 atoms): 929 to 1,430 s each on 4 vCPUs (AMD EPYC).", "r²SCAN+rVV10 relaxation in VASP, 6 runs (97 to 103 atoms): 775 to 4,400 s each on 16 vCPUs (AMD EPYC, Intel Xeon).", "r²SCAN response to a field in VASP, with no result, 3 runs: 103 to 190 s each on 16 vCPUs (AMD EPYC).", "r²SCAN+rVV10 elastic constants in VASP, 6 runs (97 to 103 atoms): 978 to 2,244 s each on 16 vCPUs (AMD EPYC).", "HSE06 levels in VASP, 4 runs (97 to 103 atoms): 173 to 356 s each on 16 vCPUs (AMD EPYC).", "r²SCAN optical spectrum in VASP, 4 runs (97 to 103 atoms): 669 to 1,127 s each on 16 vCPUs (AMD EPYC).", "r²SCAN response to a field in VASP (97 atoms): 8,225 s on 16 vCPUs (AMD EPYC).", "r²SCAN+rVV10 force constants in VASP (97 atoms): 497 s on 16 vCPUs (AMD EPYC)."]}